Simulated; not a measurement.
{"formula": "La4C7", "space_group": "P2_1/c", "property": "electric field gradients and quadrupole couplings", "method": {"name": "r²SCAN", "program": "dft", "known_error": "In our tests on 74 crystals, 83 quadrupole couplings of various elements lay typically 10% from the measured ones, and within 25% four times in five, though small ones can be far off."}, "notes": ["The gradients are for atoms at rest. Vzz is the tensor's principal value of largest size. A coupling is the size of eQVzz/h, for the isotope's tabulated quadrupole moment Q (Stone, IAEA, INDC(NDS)-0833, 2021). A site's number counts its element's sites in the structure's order."], "caution": "Some of these results are doubtful; see the notes after them.", "values": {"sites": {"La1": {"Vzz_1e21_V_per_m2": 5.41, "asymmetry": 0.93, "Vzz_axis": "at 20° to its shortest bond (to C)", "isotope": "139La", "quadrupole_coupling_size_MHz": 27.0, "highest_NQR_line_MHz": 5.24}, "La2": {"Vzz_1e21_V_per_m2": -12.1, "asymmetry": 0.53, "Vzz_axis": "at 33° to its shortest bond (to C)", "isotope": "139La", "quadrupole_coupling_size_MHz": 60.4, "highest_NQR_line_MHz": 12.6}, "La3": {"Vzz_1e21_V_per_m2": 9.8, "asymmetry": 0.33, "Vzz_axis": "at 79° to its shortest bond (to C)", "isotope": "139La", "quadrupole_coupling_size_MHz": 48.8, "highest_NQR_line_MHz": 10.3}, "La4": {"Vzz_1e21_V_per_m2": 7.14, "asymmetry": 0.67, "Vzz_axis": "at 63° to its shortest bond (to C)", "isotope": "139La", "quadrupole_coupling_size_MHz": 35.6, "highest_NQR_line_MHz": 7.26}, "C1": {"Vzz_1e21_V_per_m2": 0.79, "asymmetry": 0.49}, "C2": {"Vzz_1e21_V_per_m2": -2.54, "asymmetry": 0.54}, "C3": {"Vzz_1e21_V_per_m2": 2.5, "asymmetry": 0.86}, "C4": {"Vzz_1e21_V_per_m2": -4.12, "asymmetry": 0.05}, "C5": {"Vzz_1e21_V_per_m2": -1.62, "asymmetry": 0.6}, "C6": {"Vzz_1e21_V_per_m2": -4.21, "asymmetry": 0.04}, "C7": {"Vzz_1e21_V_per_m2": 1.91, "asymmetry": 0.8}}}, "structure": {"cell": {"a": 4.014, "b": 13.63, "c": 14.331, "beta": 99.06}, "sites": [["La", "4e", 0.1223, 0.197, 0.2856], ["La", "4e", 0.1121, 0.0392, 0.8785], ["La", "4e", 0.2823, 0.0189, 0.6118], ["La", "4e", 0.2768, 0.741, 0.9875], ["C", "4e", 0.1571, 0.1242, 0.4524], ["C", "4e", 0.1756, 0.634, 0.8141], ["C", "4e", 0.2355, 0.1083, 0.0511], ["C", "4e", 0.3154, 0.6519, 0.7387], ["C", "4e", 0.3855, 0.6727, 0.6529], ["C", "4e", 0.4091, 0.1023, 0.1371], ["C", "4e", 0.421, 0.5848, 0.2772]], "relaxed_in": "r²SCAN", "starting_structure": "a guess, made by putting other elements into another crystal's structure, and relaxing or resizing it with learned potentials"}, "ground_state": {"method": "r²SCAN", "program": "dft", "energy_above_hull_meV_per_atom": 0, "magnetic_order": "none"}, "notes_on_the_results": {"notes": ["Where the asymmetry is near 1, Vzz's sign and axis say little.", "The remaining notes are on the crystal's structure and ground state.", "An estimate puts this formula's other structure higher. It rests on a stored DFT result in the DFT code's r²SCAN+rVV10, shifted by a fit to the scale of the DFT code's r²SCAN. Only the shift depends on a structure that a learned potential relaxed.", "At its size, the gap in r²SCAN is typically 20 to 40% too narrow, by our tests, and can be under half the real one."]}, "run_times": {"this_property": ["r²SCAN single point with electric field gradients (44 atoms, 56 k-points): 19 s on 16 vCPUs (AMD EPYC)."]}}